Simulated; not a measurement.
{"formula": "La4Bi3N2", "space_group": "C2/m", "property": "plasma frequency and Fermi velocity", "method": {"name": "r²SCAN+rVV10", "program": "The DFT code and BoltzTraP2 26.3.1", "known_error": "In our tests on 28 metals, its plasma frequencies missed the measured ones by 13% in the median and were mostly too high, most of all in the magnets Fe and FeSn, at 1.7 and 2.6 times the measured."}, "notes": ["BoltzTraP2 interpolated the bands from 614 irreducible k-points. The sums over the Fermi surface are at 300 K, without spin–orbit coupling. The plasma frequency is Drude's, unscreened. All electrons are taken to have one mean free path λ, which isn't calculated. Correlations that make electrons heavier are left out."], "values": {"plasma_frequency_eV": 2.02, "rms_fermi_velocity_1e5_m_per_s": 3.12, "resistivity_times_mean_free_path_1e-16_ohm_m2": 45.0, "lowest_plasma_frequency_eV": 0.96, "highest_plasma_frequency_eV": 2.95, "resistivity_times_mean_free_path_along_best_axis_1e-16_ohm_m2": 25.3, "resistivity_times_mean_free_path_along_worst_axis_1e-16_ohm_m2": 111}, "structure": {"cell": {"a": 14.997, "b": 4.288, "c": 10.322, "beta": 124.69}, "sites": [["La", "4i", 0.1259, 0, 0.3984], ["La", "4i", 0.3042, 0, 0.8463], ["Bi", "2a", 0, 0, 0], ["Bi", "4i", 0.4156, 0, 0.3256], ["N", "4i", 0.3024, 0, 0.6374]], "relaxed_in": "r²SCAN+rVV10", "starting_structure": "a calculated one from the Alexandria database"}, "ground_state": {"method": "r²SCAN+rVV10", "program": "dft", "energy_above_hull_meV_per_atom": 109, "magnetic_order": "none"}, "notes_on_the_results": {"notes": ["The plasma frequency is 2.95 eV along b, 1.61 at 9° from the normal to the bc plane and 0.96 at 9° from c, with a root mean square of 2.02. On their own k-mesh, these sums have 0.49 states per eV and atom at the Fermi level.", "The resistivity times λ is 25.3 × 10⁻¹⁶ Ω m² along b, 55.3 at 7° from the normal to the bc plane and 111 at 7° from c, with a harmonic mean of 45.0."]}, "run_times": {"this_property": ["r²SCAN+rVV10 single point with band energies, 5 runs (9 atoms, 200 k-points): from 12 s (bands at 85 k-points) to 34 s (bands at 320 k-points) on 16 vCPUs, summing to 2.0 min.", "BoltzTraP2, band interpolation and Boltzmann transport, 3 runs (9 atoms, 5 bands): from 3 s (85 irreducible k-points) to 3 s (614 irreducible k-points) on 4 vCPUs (AMD EPYC), summing to 9 s.", "Together these used 32 vCPU-minutes."]}}